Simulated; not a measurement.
{"formula": "ZnAu2F8", "space_group": "P2_1/c", "property": "Bader charges", "method": {"name": "r²SCAN, with Bader's analysis of the density", "program": "our DFT code", "known_error": "In our tests on over 100 crystals, our DFT code's and VASP's mean charges of an element differed by 0.01 e in the median, and by about 0.3 e at most, in perchlorates, where our DFT code's match a calculation with all the electrons."}, "notes": ["Sites are numbered by element in the order of the structure's list, and are given only where an element's atoms differ by 0.05 e or more.", "A Bader charge is not an oxidation state: in a salt it's usually smaller, and in an alloy it also counts how the atoms share the space.", "Our own script averages the atoms' charges, and gives any maximum of the density on a bond between two like atoms of a non-metal or metalloid to those atoms.", "The values leave out spin–orbit coupling.", "The remaining notes are on the crystal's structure and ground state.", "In our tests on compounds of Rh, Ir, Pd, Pt or Au with oxygen or a halogen, the gap in r²SCAN was typically 30 to 50% narrower than HSE06's, which may itself be too wide."], "caution": "The crystal's structure or ground state is in some doubt; see the notes after the results.", "values": {"mean_charges_e": {"Zn": 1.57, "Au": 1.58, "F": -0.59}, "charges_of_unlike_sites_e": {"F1": -0.6, "F2": -0.61, "F3": -0.6, "F4": -0.55}, "mean_basin_volumes_Å3": {"Zn": 8.6, "Au": 17.4, "F": 13.8}}, "structure": {"cell": {"a": 5.517, "b": 5.509, "c": 10.777, "beta": 109.73}, "sites": [["Zn", "2a", 0, 0, 0], ["Au", "4e", 0.3673, 0.2057, 0.3367], ["F", "4e", 0.0674, 0.1004, 0.1914], ["F", "4e", 0.1657, 0.2052, 0.4561], ["F", "4e", 0.329, 0.6902, 0.5199], ["F", "4e", 0.4357, 0.7006, 0.2783]], "relaxed_in": "r²SCAN", "starting_structure": "a measured one from the Crystallography Open Database"}, "ground_state": {"method": "r²SCAN", "program": "our DFT code", "energy_above_hull_meV_per_atom": 0, "magnetic_order": "none"}, "notes_on_the_results": {"notes": ["The remaining notes are on the crystal's structure and ground state.", "Learned potentials relaxed some other structures of this formula and put them higher, and DFT didn't calculate them, so one may still be lower."]}, "run_times": {"this_property": ["Our DFT code, r²SCAN single point with Bader charges (22 atoms, 140 k-points): 11 s on 16 vCPUs (AMD EPYC)."]}}